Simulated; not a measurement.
{"formula": "CoGa2Al6", "space_group": "P-62m", "property": "plasma frequency and Fermi velocity", "method": {"name": "r²SCAN", "program": "The DFT code and BoltzTraP2 26.3.1", "known_error": "In our tests on 28 metals, its plasma frequencies missed the measured ones by 13% in the median and were mostly too high, most of all in the magnets Fe and FeSn, at 1.7 and 2.6 times the measured."}, "notes": ["BoltzTraP2 interpolated the bands from 140 irreducible k-points. The sums over the Fermi surface are at 300 K, without spin–orbit coupling. The plasma frequency is Drude's, unscreened. All electrons are taken to have one mean free path λ, which isn't calculated. Correlations that make electrons heavier are left out.", "The remaining notes are on the crystal's structure and ground state.", "r²SCAN puts the magnetic metals Cr, Fe and Co too low in energy beside many of their compounds, so one that has been made can seem unstable, most of all where that element is among its competing phases."], "structure": {"cell": {"a": 6.789, "c": 3.526}, "sites": [["Co", "1a", 0, 0, 0], ["Ga", "2d", "1/3", "2/3", 0.5], ["Al", "3f", 0.3628, 0, 0], ["Al", "3g", 0.755, 0, 0.5]], "relaxed_in": "r²SCAN", "starting_structure": "a calculated one from the Alexandria database"}, "values": {"plasma_frequency_eV": 6.37, "rms_fermi_velocity_1e5_m_per_s": 9.71, "resistivity_times_mean_free_path_1e-16_ohm_m2": 12.3, "lowest_plasma_frequency_eV": 4.82, "highest_plasma_frequency_eV": 8.66, "resistivity_times_mean_free_path_along_best_axis_1e-16_ohm_m2": 6.91, "resistivity_times_mean_free_path_along_worst_axis_1e-16_ohm_m2": 20.3}, "ground_state": {"method": "r²SCAN", "program": "dft", "energy_above_hull_meV_per_atom": 54, "magnetic_order": "none"}, "notes_on_the_results": {"notes": ["The plasma frequency is 4.82 eV in the ab plane and 8.66 along c, with a root mean square of 6.37.", "The resistivity times λ is 20.3 × 10⁻¹⁶ Ω m² in the ab plane and 6.91 along c, with a harmonic mean of 12.3."]}, "run_times": {"this_property": ["r²SCAN single point with band energies, 2 runs (9 atoms, 396 k-points): 14 s (bands at 56 k-points) and 21 s (bands at 140 k-points) on 4 vCPUs (AMD EPYC).", "r²SCAN single point with band energies (9 atoms, 396 k-points, bands at 320 k-points): 10 s on 16 vCPUs (AMD EPYC).", "BoltzTraP2, band interpolation and Boltzmann transport, 2 runs (9 atoms, 7 bands): 9 s (56 irreducible k-points) and 10 s (140 irreducible k-points) on 4 vCPUs (AMD EPYC).", "Together these used 6.3 vCPU-minutes."]}}